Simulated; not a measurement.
{"formula": "Pd6In2B", "space_group": "Fm-3m", "property": "relaxed structure and formation energy", "method": {"name": "r²SCAN", "program": "dft", "known_error": "On alloys and other crystals with few anions or none in our tests, it missed measured formation enthalpies by 0.05 eV per atom and volumes by 1.5% on average. Its competing phases and elements may have used any of our builds. Put on one zero, their energies agreed within 0.13 meV per atom in nine of ten, but about one magnetic run in fifty ended in another state."}, "notes": ["A learned potential took the relaxation's first steps, and DFT finished it. No distortion of lower symmetry was looked for, except any that an order of spins or orbitals brings, so the crystal may be unstable against one.", "The hull is built from a list of measured and predicted phases of these elements, in the same method. Most of those were relaxed by a learned potential and then loosely by DFT, which in a few left the potential's cell as it was.", "In our tests the cohesive energies of 22 transition metals missed by 0.4 eV per atom on average, and a compound carries its elements' errors in proportion.", "The states at the Fermi level are averaged over about 0.1 eV.", "Our list of phases has no other structure of this formula, so none was compared."], "values": {"formation_energy_eV_per_atom": -0.529, "energy_above_hull_meV_per_atom": 0, "cohesive_energy_eV_per_atom": 4.48, "band_gap_eV": 0.0, "states_at_fermi_level_per_eV_per_atom": 0.38, "unenhanced_sommerfeld_coefficient_mJ_per_K2_per_mol_of_atoms": 0.9, "density_g_per_cm3": 10.71, "volume_Å3_per_atom": 15.14, "magnetic_order": "none", "dimensions_of_bonding": 3, "is_polar": false, "nearest_neighbours_Å": {"Pd–B": 2.08, "Pd–In": 2.89}, "neighbours": {"Pd": "1 B at 2.08 Å, 8 Pd (4 at 2.84 and 4 at 2.94 Å) and 4 In at 2.89 Å", "In": "12 Pd at 2.89 Å [cuboctahedron]", "B": "6 Pd at 2.08 Å [BPd₆ octahedron]"}, "lowest_mixture_of_other_formulas": [{"formula": "Pd2In", "space_group": "Pnma", "share_of_atoms": 0.667, "formation_energy_eV_per_atom": -0.566, "structure_is_from": "the Materials Project"}, {"formula": "Pd2B", "space_group": "Pnnm", "share_of_atoms": 0.333, "formation_energy_eV_per_atom": -0.277, "structure_is_from": "the Materials Project"}], "energy_above_that_mixture_meV_per_atom": -60}, "structure": {"cell": {"a": 8.168}, "sites": [["Pd", "24e", 0.2544, 0, 0], ["In", "8c", 0.25, 0.25, 0.25], ["B", "4a", 0, 0, 0]], "relaxed_in": "r²SCAN", "before_relaxation": {"source": "a calculated one from the Alexandria database", "space_group": "Fm-3m", "cell": {"a": 8.249}, "sites": [["Pd", "24e", 0.2544, 0, 0], ["In", "8c", 0.25, 0.25, 0.25], ["B", "4a", 0, 0, 0]]}}, "notes_on_the_results": {"notes": ["The formation energy is relative to fcc Pd (ferromagnetic in r²SCAN, unlike the real metal; the moments lower that metal by about 10 meV per Pd atom), tetragonal In and α-rhombohedral B.", "The relaxed crystal is itself among the listed phases, one from Alexandria.", "No lower state came from starting with parallel spins."]}, "run_times": {"relaxation_and_ground_state": ["The learned potential PET-MAD, first guess at the structure, which DFT may not use (9 atoms): 15 s on 4 vCPUs (AMD EPYC).", "r²SCAN single point, 5 runs (9 atoms): from 6 s (6×6×6 k-mesh, light settings) to 11 s (6×6×6 k-mesh, spin-polarised, light settings) on 4 vCPUs (AMD EPYC), summing to 43 s.", "r²SCAN relaxation (9 atoms, 7×7×7 k-mesh, 4 steps): 13 s on 4 vCPUs (AMD EPYC).", "r²SCAN single point with band energies (9 atoms, 7×7×7 k-mesh, bands at 72 k-points): 15 s on 4 vCPUs (AMD EPYC).", "Together these used 5.7 vCPU-minutes."]}}